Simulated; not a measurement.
{"formula": "Ca3SiO5", "space_group": "R3m", "property": "point defect", "of": {"defect": "La on Ca's site", "site": ["Ca", "9b", 0.1663, 0.8337, 0.7769]}, "method": {"name": "r²SCAN supercell at one k-point, searched from several starting structures in PBEsol, corrected for its size, and set against HSE06's band edges", "program": "VASP 6.6.1, with our DFT code for the band edges and the permittivity, and pydefect 0.10.1 for the correction", "known_error": "Twenty donors' levels were 0.15 eV from measured ones on average, but the seven deeper than 0.1 eV were 0.4 off and the worst 1.4; formation energies were 0.5 eV off for Schottky and Frenkel pairs, nearly all in halides, and a like calculation of neutral oxygen vacancies was 0.8 eV off."}, "notes": ["Where La has a partly filled d or f shell, its levels are less sure, since r²SCAN misplaces such a shell.", "The remaining notes are on the crystal's structure and ground state.", "The gap in r²SCAN is typically 20 to 30% too narrow, by our tests."], "caution": "Some of these results are doubtful; see the notes after them.", "structure": {"cell": {"a": 7.118, "c": 25.142}, "sites": [["Ca", "9b", 0.1505, 0.8495, 0], ["Ca", "9b", 0.1663, 0.8337, 0.7769], ["Ca", "9b", 0.1828, 0.8172, 0.5547], ["Si", "3a", 0, 0, 0.2239], ["Si", "3a", 0, 0, 0.4379], ["Si", "3a", 0, 0, 0.6587], ["O", "3a", 0, 0, 0.059], ["O", "3a", 0, 0, 0.1595], ["O", "3a", 0, 0, 0.3721], ["O", "3a", 0, 0, 0.5928], ["O", "3a", 0, 0, 0.8294], ["O", "3a", 0, 0, 0.945], ["O", "9b", 0.1239, 0.8761, 0.6815], ["O", "9b", 0.125, 0.875, 0.4599], ["O", "9b", 0.208, 0.792, 0.9109]], "relaxed_in": "r²SCAN", "starting_structure": "a calculated one from the Materials Project"}, "values": {"host_band_gap_eV": 4.82, "stable_charges": [1, 0], "further_charges_may_be_stable": true, "transition_levels": [{"charges": "+1/0", "above_valence_band_eV": null, "below_conduction_band_eV": null}], "formation_energy_with_fermi_level_at_valence_band_top_eV": {"+1": -3.01, "0": null, "-1": 6.46}, "formation_energy_with_fermi_level_in_mid_gap_eV": -0.6, "growth_for_these_energies": {"favours_the_defect": "most", "chemical_potentials_from_elements_at_0_K_eV": {"La": -1.67, "Ca": -1.34}, "in_equilibrium_with": ["the phases into which the crystal would decompose, in its place", "solid CaO from the Materials Project", "solid LaSi₂ from the Materials Project", "solid CaLa₄Si₃O₁₃ from the Materials Project"]}, "unpaired_electrons": {"+1": 0, "0": 1}}, "ground_state": {"method": "r²SCAN", "program": "our DFT code", "energy_above_hull_meV_per_atom": 52, "magnetic_order": "none"}, "notes_on_the_results": {"notes": ["The perfect crystal gains by a distortion that a defect or a carrier set off in another calculation, so it is probably unstable at 0 K, and these numbers are for the undistorted form.", "Charges from +1 to −1 were calculated, in a supercell of 108 atoms whose images lie 11.7 Å apart. There, at one mean-value k-point, away from Γ, VASP relaxed eleven defect structures with PBEsol, and then, with r²SCAN, the best at each charge that the defect held. A relaxation stops, often at its first step in the second functional, once it is predicted to gain under 4 meV more in the first or 8 meV in the second, and that gain is counted. One that runs out of steps may have up to 50 meV left. The size correction (after Kumagai and Oba) uses a static permittivity of 8.9 to 10.8 by axis. Of three sites it is on the one that is lowest at a charge of +1, by 0.03 and 0.13 eV in PBEsol. Its other charges were started only there, and on another site its levels may differ.", "Aligned by the mean electrostatic potential, HSE06's valence-band top lies 0.74 eV below r²SCAN's, and its conduction-band bottom 0.28 eV above r²SCAN's, whose gap is 3.80 eV with the supercell's settings. Unless it is said below, a deep level stays put while those edges move, so its depth changes by that edge's shift.", "It isn't known whether the defect can turn negative.", "At a charge of +1, it has 6 O at 2.40 to 2.50 Å, where Ca had 6 O at 2.39 to 2.46 Å. At a charge of 0 the defect has the localised electron. 69% of its orbital is on one La, with 8% on one Ca nearby. The La's 7 bonds to O, of 2.40 to 3.23 Å, change by between −0.11 and +0.13 Å.", "These energies put the crystal 52 meV per atom above its competing phases of other formulas, so it is taken as level with them, which narrows the chemical potentials' range or fixes them.", "The following capture's numbers are only for information, and aren't settled, since the energy of one of its two charges isn't. At a charge of 0 the defect can capture a hole from the valence-band top, which frees 4.06 eV. The atoms then move, by 2.4 amu^½ Å in mass-weighted distance, and give 1.02 eV to phonons, so the emission peaks at 3.04 eV. Of that relaxation, 0.37 eV is the correction for the cell's size, mostly for the ions' polarisation beyond it. The motion and its forces are only those within the cell. By the forces that set off that motion, the phonons' mean energy is 62 meV, and so the Huang–Rhys factor is 16. That makes the band 0.59 eV wide at half its height in the cold, and 0.65 eV at 300 K. The two states' parabolas cross 2.3 eV up, which is the classical barrier to capture without light. Any error in HSE06's gap passes into these energies.", "At a charge of 0 the electron settles on La, whose empty 4f levels r²SCAN puts too low, so that charge's energy and levels aren't settled.", "These numbers aren't settled, and are only for information. With the Fermi level at the valence-band top, the formation energy came out at 1.05 eV at a charge of 0. A localised carrier's energy is from an orbital of the distorted cell without it, and moves with its band edge from r²SCAN to HSE06. Counted from the valence-band top, the runs put the level (+1/0) at 4.06 eV.", "O₂ is taken as no richer than at 1000 K and 1 bar, and all else is at 0 K. With the Fermi level less than 3.01 eV above the valence-band top its energy is below zero, so it would form until it had pushed the Fermi level back. No growth is in equilibrium with so unstable a crystal. Its own atoms' chemical potentials are on average 0.05 eV higher than those that are used, and one element's may be several times that, which would shift the formation energies, but not the levels.", "Only the nearest neighbours are listed, so longer bonds may be left out. HSE06 often makes so wide a gap too narrow, by a few tenths of an eV or, in the widest, by over 2 eV, so levels may lie further from one edge or both than is given, and one just inside the true gap may be missed. The edges' error also passes into the formation energies of charged states, and of those with a shallow or localised carrier.", "The remaining notes are on the crystal's structure and ground state.", "Another structure of this formula, one from the Materials Project in space group P-1, lies 36 meV per atom below the crystal."]}, "run_times": {"this_property": ["Our DFT code, r²SCAN single point (27 atoms, 25 k-points): 12 s on 4 vCPUs (AMD EPYC).", "Our DFT code, HSE06 single point (27 atoms, 16 k-points): 40 s on 16 vCPUs (AMD EPYC).", "Our DFT code, r²SCAN single point with band energies (27 atoms, 4×4×4 k-mesh, bands at 4 k-points): 22 s on 4 vCPUs (AMD EPYC).", "Our DFT code, r²SCAN DFPT Γ-point phonons, permittivity and Born charges with their ground state (27 atoms, 25 k-points, further k-points of its own for the field's response): 68 s on 16 vCPUs (AMD EPYC).", "pydefect, finite-size charge corrections, 17 runs: 2 to 6 s each on 4 vCPUs, summing to 52 s.", "Its runs, timed or not, include those on the perfect crystal, and any on an element, but not those behind its hull of competing phases."]}}